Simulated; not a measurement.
{"formula": "NiInTe2", "space_group": "I-42d", "property": "Bader charges", "method": {"name": "r²SCAN+rVV10, with Bader's analysis of the density", "program": "our DFT code", "known_error": "In our tests on over 100 crystals, our DFT code's and VASP's mean charges of an element differed by 0.01 e in the median, and by about 0.3 e at most, in perchlorates, where our DFT code's match a calculation with all the electrons."}, "notes": ["A Bader charge is not an oxidation state: in a salt it's usually smaller, and in an alloy it also counts how the atoms share the space.", "Our own script averages the atoms' charges, and gives any maximum of the density on a bond between two like atoms of a non-metal or metalloid to those atoms.", "Electrons between the atoms, as in an electride, count as an atom's unless the density has a maximum there.", "The values leave out spin–orbit coupling."], "caution": "The crystal's structure or ground state is in some doubt; see the notes after the results.", "structure": {"cell": {"a": 6.157, "c": 12.063}, "sites": [["Ni", "4a", 0, 0, 0], ["In", "4b", 0, 0, 0.5], ["Te", "8d", 0.1989, 0.25, 0.125]], "relaxed_in": "r²SCAN+rVV10", "starting_structure": "a calculated one from the Alexandria database"}, "values": {"mean_charges_e": {"Ni": 0.08, "In": 0.71, "Te": -0.4}, "mean_basin_volumes_Å3": {"Ni": 16.5, "In": 25.3, "Te": 36.3}}, "ground_state": {"method": "r²SCAN+rVV10", "program": "our DFT code", "energy_above_hull_meV_per_atom": 98, "magnetic_order": "ferromagnetic"}, "notes_on_the_results": {"notes": ["The remaining notes are on the crystal's structure and ground state.", "DFT often gives a metal weak moments that the real one lacks, so this one's may not be real."]}, "run_times": {"this_property": ["Our DFT code, r²SCAN+rVV10 single point with Bader charges (8 atoms, 8×8×8 k-mesh, spin-polarised): 42 s on 16 vCPUs (AMD EPYC)."]}}